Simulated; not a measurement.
{"formula": "Rb2SnP2", "space_group": "Ibam", "property": "relaxed structure and formation energy", "method": {"name": "r²SCAN+rVV10", "program": "dft"}, "notes": ["A learned potential took the relaxation's first steps, and DFT finished it. No distortion of lower symmetry was looked for, except any that an order of spins or orbitals brings, so the crystal may be unstable against one.", "The values with spin–orbit coupling rest on a further run, with no atom moved. All the others leave it out.", "The hull is built from a list of measured and predicted phases of these elements, in the same method. Most of those were relaxed by a learned potential and then loosely by DFT, which in a few left the potential's cell as it was.", "The formation energy is relative to bcc Rb, grey Sn and black P (measured enthalpies usually start from red P or else from white P, which lies higher).", "Our list of phases has no other structure of this formula, so none was compared.", "The gap in r²SCAN+rVV10 is typically 20 to 30% too narrow, by our tests."], "structure": {"cell": {"a": 7.301, "b": 13.67, "c": 6.703}, "sites": [["Rb", "8j", 0.1543, 0.3526, 0], ["Sn", "4a", 0, 0, 0.25], ["P", "8j", 0.1804, 0.1008, 0]], "relaxed_in": "r²SCAN+rVV10", "before_relaxation": {"source": "a calculated one, made by putting other elements into a structure from the Materials Project or the Crystallography Open Database and relaxing it with the learned potential PET-OMat", "space_group": "Ibam", "cell": {"a": 7.431, "b": 13.889, "c": 6.839}, "sites": [["Rb", "8j", 0.1557, 0.3524, 0], ["Sn", "4a", 0, 0, 0.25], ["P", "8j", 0.1786, 0.0996, 0]]}}, "values": {"formation_energy_eV_per_atom": -0.483, "energy_above_hull_meV_per_atom": 11, "cohesive_energy_eV_per_atom": 2.93, "band_gap_eV": 1.63, "gap_is_direct": false, "least_direct_gap_eV": 1.88, "density_g_per_cm3": 3.49, "volume_Å3_per_atom": 33.45, "magnetic_order": "none", "formation_energy_with_spin_orbit_eV_per_atom": -0.482, "band_gap_with_spin_orbit_eV": 1.63, "least_direct_gap_with_spin_orbit_eV": 1.88, "dimensions_of_bonding": 3, "is_polar": false, "nearest_neighbours_Å": {"Sn–P": 2.54, "Rb–P": 3.45}, "neighbours": {"Rb": "6 P at 3.45 to 3.89 Å and 2 Sn at 3.64 Å", "Sn": "4 P at 2.54 Å [SnP₄ tetrahedron, angles 97 to 117°]", "P": "2 Sn at 2.54 Å (83° apart) and 6 Rb at 3.45 to 3.89 Å"}, "shortest_distances_of_other_pairs_Å": {"Sn–Sn": 3.35}, "lowest_mixture_of_other_formulas": [{"formula": "Rb2P3", "space_group": "Fmmm", "share_of_atoms": 0.5, "formation_energy_eV_per_atom": -0.567, "structure_is_from": "the Materials Project"}, {"formula": "RbSnP", "space_group": "P6_3mc", "share_of_atoms": 0.3, "formation_energy_eV_per_atom": -0.444, "structure_is_by_analogy": true}, {"formula": "RbSn", "space_group": "I4_1/acd", "share_of_atoms": 0.2, "formation_energy_eV_per_atom": -0.387, "structure_is_from": "the Materials Project"}], "energy_above_that_mixture_meV_per_atom": 11}, "notes_on_the_results": {"notes": ["Through its 4 P, Sn shares edges with 2 Sn. That count leaves out Rb.", "The relaxed crystal is itself among the listed phases, one built by analogy with a form of Rb₂SnAs₂.", "No moments survive from a start with parallel spins.", "The band gap is indirect, from the zone-boundary point k = (0, 1, 0) to a point near k = (0, 0.89, 0.38). The least direct gap lies at a point near k = (0, 0.89, 0.38). Here k is in the reciprocal axes of the conventional cell."], "on_the_method": {"known_error": "On compounds with a large volume per atom in our tests, it missed measured formation enthalpies by 0.06 eV per atom and volumes by 1.7% on average. Its competing phases and elements may have used any of our builds. Put on one zero, their energies agreed within 0.13 meV per atom in nine of ten, but about one magnetic run in fifty ended in another state."}}, "run_times": {"relaxation_and_ground_state": ["The learned potential PET-MAD, first guess at the structure, which DFT may not use (10 atoms): 13 s on 4 vCPUs (Intel Xeon).", "r²SCAN+rVV10 single point, 3 runs (10 atoms): from 9 s (16 k-points) to 35 s (32 k-points, spin-polarised) on 4 vCPUs (Intel Xeon), summing to 63 s.", "r²SCAN+rVV10 relaxation (10 atoms, 32 k-points, 5 steps): 22 s on 4 vCPUs (Intel Xeon).", "r²SCAN+rVV10 single point with band energies (10 atoms, 32 k-points, bands at 62 k-points): 8 s on 16 vCPUs (Intel Xeon).", "r²SCAN+rVV10 single point with band energies, 2 runs (10 atoms, 32 k-points): 15 s (bands at 11 k-points) and 26 s (bands at 40 k-points) on 4 vCPUs (Intel Xeon).", "r²SCAN+rVV10+SOC single point with band energies (10 atoms, 16 k-points, bands at 11 k-points): 10 s on 16 vCPUs (Intel Xeon).", "Together these used 14 vCPU-minutes."]}}